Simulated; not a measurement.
{"formula": "SrSbS3", "space_group": "C2/m", "property": "relaxed structure and formation energy", "method": {"name": "r²SCAN+rVV10", "program": "dft"}, "notes": ["The values with spin–orbit coupling rest on a further run, with no atom moved. All the others leave it out.", "The hull is built from a list of measured and predicted phases of these elements, in the same method. Most of those were relaxed by a learned potential and then loosely by DFT, which in a few left the potential's cell as it was.", "A label such as S1 counts that element's sites, in the structure's order.", "The formation energy is relative to fcc Sr (ferromagnetic in r²SCAN+rVV10, unlike the real metal; the moments lower that metal by about 8 meV per Sr atom), rhombohedral Sb and orthorhombic S₈.", "Without spin–orbit coupling, a narrow gap in r²SCAN+rVV10 of a compound of Sb, Te, Hg or Tl can be too wide as well as too narrow."], "structure": {"cell": {"a": 14.669, "b": 5.394, "c": 7.348, "beta": 112.32}, "sites": [["Sr", "4i", 0.1149, 0, 0.3232], ["Sb", "4i", 0.341, 0, 0.106], ["S", "4i", 0.1359, 0, 0.9162], ["S", "4i", 0.3333, 0, 0.4289], ["S", "4i", 0.4643, 0, 0.8454]], "relaxed_in": "r²SCAN+rVV10", "before_relaxation": {"source": "a calculated one from the Alexandria database", "space_group": "C2/m", "cell": {"a": 15.412, "b": 5.361, "c": 7.477, "beta": 110.39}, "sites": [["Sr", "4i", 0.1279, 0, 0.3224], ["Sb", "4i", 0.34, 0, 0.1125], ["S", "4i", 0.1559, 0, 0.9398], ["S", "4i", 0.3331, 0, 0.4377], ["S", "4i", 0.4667, 0, 0.8497]]}}, "values": {"formation_energy_eV_per_atom": -1.052, "energy_above_hull_meV_per_atom": 155, "cohesive_energy_eV_per_atom": 3.85, "band_gap_eV": 0.72, "gap_is_direct": false, "least_direct_gap_eV": 0.81, "density_g_per_cm3": 3.77, "volume_Å3_per_atom": 26.89, "magnetic_order": "none", "formation_energy_with_spin_orbit_eV_per_atom": -1.047, "band_gap_with_spin_orbit_eV": 0.68, "least_direct_gap_with_spin_orbit_eV": 0.77, "dimensions_of_bonding": 3, "is_polar": false, "nearest_neighbours_Å": {"S–S": 2.11, "Sb–S": 2.42, "Sr–S": 3.0}, "neighbours": {"Sr": "7 S at 3.00 to 3.42 Å", "Sb": "6 S (1 at 2.42 and 5 at 2.73 to 3.09 Å)", "S1": "3 Sb (2 at 2.73 and 1 at 2.80 Å) and 2 Sr at 3.12 and 3.42 Å", "S2": "1 Sb at 2.42 Å and 3 Sr (1 at 3.00 and 2 at 3.18 Å)", "S3": "1 S at 2.11 Å, 2 Sb at 2.74 and 3.09 Å and 2 Sr at 3.01 Å"}, "shortest_distances_of_other_pairs_Å": {"Sb–Sb": 3.7}, "lowest_mixture_of_other_formulas": [{"formula": "Sr6Sb6S17", "space_group": "P2_12_12_1", "share_of_atoms": 0.967, "formation_energy_eV_per_atom": -1.249, "structure_is_from": "the Materials Project"}, {"formula": "S", "share_of_atoms": 0.033}], "energy_above_that_mixture_meV_per_atom": 155}, "notes_on_the_results": {"notes": ["DFT reaches this structure both by itself and after a learned potential has taken the relaxation's first steps. No distortion of lower symmetry was looked for, except any that an order of spins or orbitals brings, so the crystal may be unstable against one.", "Through its 7 S, Sr shares edges with 5 Sr and 5 Sb, and corners with 3 Sb. Through its 6 S, Sb shares edges with 5 Sr and 3 Sb, and corners with 3 Sr and 2 Sb (Sb–S–Sb 162°).", "Another structure of this formula, one built by analogy with a form of SrPS₃, in space group P2_1/c, lies 10 meV per atom above the crystal.", "No moments survive from a start with parallel spins.", "The band gap is indirect, from a point near k = (0.02, 0.56, −0.13) to a point near k = (0.95, 0.47, −0.49). The least direct gap lies at a point near k = (0, 0.54, 0.29). Here k is in the reciprocal axes of the conventional cell."], "on_the_method": {"known_error": "On compounds with a large volume per atom in our tests, it missed measured formation enthalpies by 0.06 eV per atom and volumes by 1.7% on average. Its competing phases and elements may have used any of our builds. Put on one zero, their energies agreed within 0.13 meV per atom in nine of ten, but about one magnetic run in fifty ended in another state."}}, "run_times": {"relaxation_and_ground_state": ["The learned potential PET-MAD, first guess at the structure, which DFT may not use (10 atoms): 12 s on 4 vCPUs (Intel Xeon).", "r²SCAN+rVV10 single point, 3 runs (10 atoms): from 12 s to 19 s (both of those: 36 k-points, spin-polarised) on 4 vCPUs (Intel Xeon), summing to 45 s.", "r²SCAN+rVV10 single point (10 atoms, 147 k-points): 6 s on 16 vCPUs (AMD EPYC).", "r²SCAN+rVV10 relaxation, 2 runs (10 atoms): 11 s (36 k-points, 10 steps) and 17 s (147 k-points, 7 steps) on 16 vCPUs.", "r²SCAN+rVV10 relaxation, 2 runs (10 atoms): 20 s (24 k-points, 9 steps) and 24 s (30 k-points, 7 steps) on 4 vCPUs (Intel Xeon).", "r²SCAN+rVV10 single point with band energies, 4 runs (10 atoms, 100 k-points): from 5 s (bands at 143 k-points) to 13 s (bands at 60 k-points) on 16 vCPUs, summing to 33 s.", "r²SCAN+rVV10+SOC single point with band energies (10 atoms, 48 k-points, bands at 14 k-points): 12 s on 16 vCPUs (Intel Xeon).", "Together these used 28 vCPU-minutes."]}}